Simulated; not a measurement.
{"material": "amorphous SiO₂/largely crystalline HfO₂ with an oxide layer of 50% Na and 50% Ti", "family": "dipole layers between amorphous silica and largely crystalline hafnia", "design": {"dopant": "Ti", "codopant": "Na", "share": 50}, "added_cations_1e14_per_cm2": {"Na": 3.63, "Ti": 3.63}, "method": "Learned potentials made this structure. NEP89 quenched the two films, and PET-MAD relaxed them, and then, with every mass set to 25 u, melted the middle of the stack at 5000 K, held it at 3200 K for 4.5 ps, cooled it to 1400 K in 9 ps and then to 100 K, and relaxed it. r²SCAN at 500 eV (PAW, Γ point, dipole correction) then relaxed it for up to 12 steps, towards 0.12 eV/Å. Atoms tagged 0 stayed where the potentials put them, and those tagged 2 moved as one body. The undoped stacks' and crystalline oxides' values were calculated beforehand in the DFT code, with the same PAW files. A threshold shift is the vacuum step of a blank, which is the same stack with a layer of HfO₂, less this stack's.", "check_against_measurements": "This method missed its check: for six elements, differences between mean shifts were 0.32 V off, where 0.25 was allowed and predicting no change gives 0.44. That supports a large change's direction, and not its size. The other quantities are unchecked. No measured shift was compared for Na. Measured with Ti alone, in other stacks: about +0.25 V for 1 nm of its oxide (Maeng et al., Applied Physics Letters 96, 082905, 2010).", "limits": "There is no silicon channel, gate metal or fixed charge, and the layer was put at the interface by hand. The potentials have no explicit long-range electrostatics. PET-MAD's energies favour large dipoles more than r²SCAN's do, so it probably exaggerates differences between layers. The slab's free faces can set its gap. The melt's height is fixed by an assumed volume for each oxide, which the added thickness mostly repeats.", "note": "This is one small glass. Its step scatters from glass to glass by 0.6 to 1.2 V, depending on the layer, so only the mean of many is a prediction. A state's shares are as the DFT code divides it among the atoms, and another division would give other shares.", "zero_of_the_shifts": "The blank only adds HfO₂ to HfO₂, which should shift nothing, yet its vacuum step lies 0.26 ± 0.05 V from that of the stack with no layer, for an unknown cause. So the zero of these shifts is unsure by about that much, and those from the blank were mostly more negative than the measured ones.", "threshold_shift_of_all_cells_V": {"mean": -0.97, "standard_error": 0.075, "cells": 127, "mean_from_the_stack_with_no_layer": -0.704}, "r2SCAN": {"vacuum_step_hafnia_less_silica_eV": -0.969, "slab_gap_eV": 3.663, "highest_filled_state_shares": {"O": 0.95, "Si": 0.0, "Hf": 0.03, "Na": 0.01, "Ti": 0.02}, "lowest_empty_state_shares": {"O": 0.2, "Si": 0.01, "Hf": 0.02, "Na": 0.0, "Ti": 0.77}, "threshold_shift_V": -1.03, "largest_force_left_eV_per_angstrom": 0.108, "dopants": {"Na": {"effective_coordination_number": 4.58, "oxygen_bond_angstrom": 2.368, "share_of_its_oxygens_on_Si": 0.39, "share_of_its_oxygens_on_Hf": 0.56}, "Ti": {"effective_coordination_number": 4.65, "oxygen_bond_angstrom": 1.87, "share_of_its_oxygens_on_Si": 0.38, "share_of_its_oxygens_on_Hf": 0.44}}, "Si_O_Si_bridges": 44, "oxygens_on_one_Si": 8, "O_O_bonds": 0}, "HSE06_on_that_structure": {"vacuum_step_hafnia_less_silica_eV": -1.091, "slab_gap_eV": 4.904}, "structure_from_the_learned_potentials": {"cell_angstrom": [10.5, 10.5, 28.0], "elements": "O O O O Si O O Si O O O Si O O Si O O Si O O O O O O O O O O Si O Si O Si O O Si O Si O O O O Si O Si O O Si O O Si Si Si O O Si O O O O O Si Si O Si Si O Si Si Si O O O O O O O O O O O Hf Hf O Hf Hf O O O O O O O O O O O O O Hf O Hf O Hf O O O Hf O O O O Hf O O O O O Hf O Hf O Hf Hf Hf Hf Hf Hf Hf Hf O O O Hf Hf O O Hf O O O Hf O Hf O Na Ti O O O O O O Na O Ti Ti O Na O Ti Na", "tags": "101111010100111100110011010010011000100010010101010101110000000101001001112111112221212111222121222222121211122211112212112111112122122222221112111111111111111111", "positions_angstrom": [[1.195, 1.832, 9.779], [8.316, 8.392, 5.225], [5.744, 3.325, 10.744], [1.629, 0.524, 12.028], [1.503, 2.019, 11.38], [9.304, 5.205, 11.925], [6.318, 6.711, 5.046], [5.343, 1.805, 11.126], [1.421, 1.264, 5.3], [4.033, 1.426, 10.108], [6.534, 1.057, 5.725], [5.37, 5.598, 5.738], [4.451, 5.244, 12.028], [4.496, 5.277, 9.41], [8.633, 9.1, 11.269], [0.164, 2.817, 11.885], [9.181, 1.003, 5.366], [1.27, 0.757, 8.597], [7.956, 10.033, 12.403], [8.144, 3.022, 12.363], [0.269, 9.429, 5.501], [5.67, 9.144, 5.533], [8.375, 7.6, 11.859], [3.001, 7.379, 8.812], [2.613, 5.385, 7.341], [6.791, 5.698, 10.849], [7.86, 4.992, 7.902], [8.038, 2.604, 7.083], [5.362, 4.894, 10.74], [3.978, 0.631, 5.501], [2.709, 4.539, 5.957], [9.113, 6.314, 9.674], [2.723, 8.707, 9.693], [3.137, 3.019, 6.254], [5.168, 0.045, 7.798], [8.206, 8.943, 8.125], [1.569, 9.729, 9.145], [0.126, 0.5, 5.884], [1.202, 4.577, 5.364], [2.591, 0.856, 7.67], [2.695, 2.932, 11.962], [9.595, 8.329, 7.546], [6.825, 8.054, 5.807], [1.471, 5.585, 16.937], [2.78, 1.459, 6.169], [4.206, 9.346, 9.884], [8.992, 4.563, 5.563], [8.301, 6.205, 11.084], [10.44, 6.802, 5.572], [6.228, 0.649, 10.268], [10.389, 5.257, 6.045], [1.12, 9.479, 11.982], [3.793, 6.082, 8.182], [10.202, 9.444, 11.193], [9.278, 3.704, 9.811], [8.28, 10.338, 14.008], [3.939, 5.173, 5.069], [8.042, 10.459, 7.559], [7.034, 8.044, 7.436], [0.086, 0.824, 7.496], [4.993, 6.322, 7.138], [9.786, 8.22, 5.931], [7.77, 4.099, 6.552], [8.092, 9.055, 9.736], [9.235, 4.966, 8.772], [4.905, 0.219, 9.379], [6.305, 4.276, 5.894], [5.329, 0.082, 6.175], [9.337, 3.618, 11.449], [7.97, 1.132, 6.448], [10.423, 5.112, 7.68], [2.146, 8.43, 11.203], [2.105, 5.27, 13.727], [9.714, 3.426, 19.278], [5.67, 6.994, 22.9], [9.577, 6.996, 19.306], [1.709, 3.616, 18.73], [7.516, 1.449, 17.989], [2.344, 1.35, 17.655], [2.336, 9.165, 18.345], [8.432, 1.742, 21.138], [1.712, 8.739, 22.526], [4.299, 10.491, 21.427], [9.267, 1.158, 14.13], [9.546, 3.493, 21.427], [5.463, 5.196, 18.82], [5.711, 5.237, 20.944], [4.049, 5.245, 17.361], [9.058, 9.166, 14.791], [4.454, 7.039, 19.307], [8.112, 6.989, 22.952], [2.86, 10.49, 22.951], [3.183, 5.241, 21.138], [4.031, 0.38, 15.101], [0.419, 6.992, 22.898], [9.256, 5.194, 17.37], [5.67, 3.49, 22.902], [0.462, 8.739, 20.941], [2.86, 3.49, 22.954], [1.712, 5.24, 22.526], [8.111, 10.49, 22.95], [6.964, 8.739, 22.527], [4.973, 0.013, 19.171], [1.712, 1.738, 22.526], [1.63, 6.836, 19.054], [0.46, 5.241, 20.94], [6.645, 6.535, 17.964], [0.56, 8.67, 18.876], [4.904, 2.24, 16.904], [3.183, 1.742, 21.138], [8.434, 8.74, 21.137], [8.432, 5.241, 21.136], [8.511, 7.15, 17.635], [7.439, 2.96, 15.504], [6.873, 3.792, 18.625], [2.103, 3.452, 15.623], [8.111, 3.492, 22.954], [5.71, 1.732, 20.944], [2.988, 7.057, 17.546], [0.46, 1.731, 20.942], [5.43, 1.751, 14.87], [4.492, 8.57, 17.096], [6.963, 1.738, 22.528], [5.689, 8.663, 18.666], [2.89, 10.042, 16.549], [0.419, 5.19, 18.705], [3.127, 3.319, 17.257], [8.425, 3.192, 17.458], [4.297, 3.492, 21.43], [5.778, 1.855, 18.745], [2.86, 6.99, 22.952], [5.711, 8.738, 20.944], [10.193, 0.0, 19.217], [9.549, 10.491, 21.425], [6.963, 5.24, 22.528], [3.183, 8.74, 21.137], [0.42, 3.492, 22.896], [4.298, 6.992, 21.427], [5.67, 10.491, 22.9], [0.419, 10.491, 22.898], [5.289, 1.471, 12.687], [0.629, 1.805, 18.728], [4.411, 3.402, 19.292], [9.549, 6.991, 21.425], [6.854, 0.26, 14.653], [0.792, 1.742, 15.1], [0.956, 5.045, 15.194], [1.061, 10.204, 15.799], [10.128, 8.295, 17.094], [0.979, 8.811, 13.412], [2.257, 8.048, 15.932], [0.118, 6.658, 14.885], [10.036, 3.863, 14.696], [8.856, 10.431, 17.0], [10.04, 2.036, 17.108], [0.422, 8.533, 15.207], [8.665, 2.875, 14.157], [7.543, 8.886, 18.048], [5.054, 9.706, 13.237], [4.569, 3.501, 14.332], [3.437, 4.176, 13.14], [0.663, 6.627, 12.6]]}, "structure_after_r2SCAN": {"cell_angstrom": [10.5, 10.5, 28.0], "elements": "O O O O Si O O Si O O O Si O O Si O O Si O O O O O O O O O O Si O Si O Si O O Si O Si O O O O Si O Si O O Si O O Si Si Si O O Si O O O O O Si Si O Si Si O Si Si Si O O O O O O O O O O O Hf Hf O Hf Hf O O O O O O O O O O O O O Hf O Hf O Hf O O O Hf O O O O Hf O O O O O Hf O Hf O Hf Hf Hf Hf Hf Hf Hf Hf O O O Hf Hf O O Hf O O O Hf O Hf O Na Ti O O O O O O Na O Ti Ti O Na O Ti Na", "tags": "101111010100111100110011010010011000100010010101010101110000000101001001112111112221212111222121222222121211122211112212112111112122122222221112111111111111111111", "positions_angstrom": [[1.154, 1.82, 9.771], [8.316, 8.392, 5.225], [5.7, 3.355, 10.69], [1.566, 0.474, 12.017], [1.415, 1.971, 11.376], [9.211, 5.086, 11.914], [6.318, 6.711, 5.046], [5.284, 1.839, 11.054], [1.421, 1.264, 5.3], [3.994, 1.461, 10.021], [6.534, 1.057, 5.725], [5.37, 5.598, 5.738], [4.409, 5.227, 12.05], [4.467, 5.303, 9.426], [8.548, 9.061, 11.224], [0.054, 2.71, 11.882], [9.181, 1.003, 5.366], [1.27, 0.757, 8.597], [7.685, 9.898, 12.29], [7.987, 2.876, 12.149], [0.269, 9.429, 5.501], [5.67, 9.144, 5.533], [8.496, 7.552, 11.841], [3.002, 7.394, 8.787], [2.613, 5.385, 7.341], [6.743, 5.746, 10.865], [7.86, 4.992, 7.902], [8.038, 2.604, 7.083], [5.322, 4.919, 10.759], [3.978, 0.631, 5.501], [2.709, 4.539, 5.957], [9.121, 6.287, 9.693], [2.682, 8.703, 9.677], [3.137, 3.019, 6.254], [5.168, 0.045, 7.798], [8.206, 8.943, 8.125], [1.546, 9.722, 9.107], [0.126, 0.5, 5.884], [1.202, 4.577, 5.364], [2.591, 0.856, 7.67], [2.612, 2.91, 11.872], [9.595, 8.329, 7.546], [6.825, 8.054, 5.807], [1.055, 5.375, 16.722], [2.78, 1.459, 6.169], [4.148, 9.374, 9.908], [8.992, 4.563, 5.563], [8.286, 6.158, 11.093], [10.44, 6.802, 5.572], [6.19, 0.681, 10.236], [10.389, 5.257, 6.045], [0.964, 9.463, 11.905], [3.793, 6.082, 8.182], [10.066, 9.593, 11.081], [9.287, 3.67, 9.757], [7.94, 10.159, 13.906], [3.939, 5.173, 5.069], [8.042, 10.459, 7.559], [7.034, 8.044, 7.436], [0.086, 0.824, 7.496], [4.993, 6.322, 7.138], [9.786, 8.22, 5.931], [7.77, 4.099, 6.552], [7.981, 8.977, 9.712], [9.235, 4.966, 8.772], [4.87, 0.228, 9.364], [6.305, 4.276, 5.894], [5.329, 0.082, 6.175], [9.25, 3.521, 11.389], [7.97, 1.132, 6.448], [10.423, 5.112, 7.68], [2.027, 8.418, 11.155], [1.893, 5.162, 13.607], [9.284, 3.186, 19.049], [5.231, 6.746, 22.663], [9.142, 6.762, 19.066], [1.274, 3.39, 18.49], [7.083, 1.211, 17.744], [1.945, 1.123, 17.444], [1.941, 8.914, 18.128], [7.994, 1.494, 20.9], [1.274, 8.491, 22.289], [3.86, 10.242, 21.19], [8.918, 0.978, 14.012], [9.107, 3.244, 21.19], [5.049, 4.959, 18.592], [5.272, 4.989, 20.707], [3.643, 5.017, 17.133], [8.69, 8.957, 14.652], [4.028, 6.798, 19.072], [7.673, 6.74, 22.715], [2.421, 10.242, 22.714], [2.744, 4.993, 20.901], [3.678, 0.191, 14.886], [-0.02, 6.744, 22.661], [8.836, 4.96, 17.142], [5.231, 3.242, 22.664], [0.023, 8.49, 20.704], [2.421, 3.242, 22.717], [1.273, 4.992, 22.289], [7.672, 10.241, 22.713], [6.526, 8.491, 22.29], [4.553, -0.236, 18.918], [1.274, 1.49, 22.289], [1.208, 6.597, 18.84], [0.022, 4.993, 20.703], [6.231, 6.307, 17.747], [0.156, 8.434, 18.65], [4.49, 2.01, 16.728], [2.744, 1.493, 20.9], [7.996, 8.491, 20.9], [7.993, 4.993, 20.899], [8.092, 6.916, 17.386], [7.052, 2.774, 15.309], [6.454, 3.551, 18.427], [1.713, 3.246, 15.403], [7.672, 3.244, 22.717], [5.272, 1.484, 20.707], [2.582, 6.836, 17.341], [0.021, 1.483, 20.705], [5.101, 1.569, 14.76], [4.11, 8.336, 16.864], [6.524, 1.49, 22.291], [5.292, 8.413, 18.439], [2.539, 9.83, 16.347], [-0.014, 4.964, 18.479], [2.715, 3.102, 17.054], [8.011, 2.958, 17.264], [3.858, 3.243, 21.193], [5.367, 1.614, 18.54], [2.421, 6.742, 22.714], [5.272, 8.49, 20.707], [9.785, -0.242, 18.971], [9.11, 10.243, 21.188], [6.524, 4.992, 22.291], [2.744, 8.492, 20.9], [-0.019, 3.244, 22.659], [3.859, 6.744, 21.19], [5.231, 10.243, 22.663], [-0.02, 10.242, 22.661], [5.146, 1.481, 12.602], [0.214, 1.57, 18.495], [3.976, 3.172, 19.062], [9.11, 6.743, 21.188], [6.502, 0.042, 14.534], [0.431, 1.531, 14.919], [0.622, 4.853, 14.978], [0.7, 9.996, 15.628], [9.749, 8.029, 16.872], [0.673, 8.712, 13.261], [1.884, 7.838, 15.724], [-0.198, 6.465, 14.62], [9.665, 3.682, 14.516], [8.458, 10.197, 16.846], [9.627, 1.811, 16.887], [0.066, 8.329, 15.038], [8.312, 2.695, 13.985], [7.147, 8.647, 17.831], [4.774, 9.641, 12.992], [4.272, 3.385, 14.329], [3.293, 4.147, 13.078], [0.604, 6.564, 12.421]]}, "run_times": ["melt and quench of 2 cells with the learned potential PET-MAD, 64 runs (162 atoms): 1,758 to 5,861 s each on 4 vCPUs (AMD EPYC, Intel Xeon).", "r²SCAN relaxation, 127 runs (162 atoms): 90 to 885 s each on 16 vCPUs (AMD EPYC, Intel Xeon).", "HSE06 single point, 4 runs (162 atoms): 445 to 780 s each on 16 vCPUs (AMD EPYC, Intel Xeon)."]}